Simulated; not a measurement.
{"material": "SiH on HfNBr", "family": "stacked monolayers of unlike semiconductors", "design": {"first": "HfNBr", "second": "SiH"}, "what": "The band offsets of one monolayer on another. The barrier for an electron is the second sheet's conduction edge less the first's, and for a hole the first's valence edge less the second's. Where a sheet's two faces are of different elements, the one named last faces the other sheet. A polar sheet's free structure may be given either way up. No sheet's stability was tested. Structures are Cartesian, in Å.", "method": "Each free sheet is relaxed in r²SCAN+rVV10 within its structure type, after a rough relaxation in PBEsol. Its band edges against the vacuum are HSE06's, with r²SCAN's shift by spin–orbit coupling. A slightly strained common cell, relaxed in r²SCAN+rVV10, adds the dipole that joining makes. It stands for a twisted or incommensurate stack, on which the spacing and binding depend. The sheets' mixing of states and screening of each other are left out, as are excitons, and an alloy is one ordered cell. All is in VASP, without spin polarisation.", "check_against_measurements": {"summary": "No barrier for electrons was scored against a measurement in this family. Five between dichalcogenides of Mo, W or Pt were missed by 0.07 eV on average (Baranowski 2017, Li 2021, Catanzaro 2023, Zhao 2024, Zhang 2025). The one that was found for another sheet, from MoS₂ into BN, is converted from two measurements for holes that disagree (Xing 2020, Huberich 2026), and the calculation is 1.3 eV under their mean. The barrier for holes failed its check, mostly through doubtful measurements that it missed by up to 2.8 eV, as from WSe₂ into SnS₂ (Zribi 2019). It was 0.4 to 0.5 eV too small into BN from three dichalcogenides (Ulstrup 2019, Sushko 2020, Magorrian 2022), and 0.4 too large from MoSe₂ into PbI₂ (Xiao 2020). From WS₂ into GaS it is 0.97 eV, against 0.58 for stoichiometric GaS and 0.92 for a sulphur-poor film (Lu 2021). The least change below is a guess from those misses. No binding energy was checked.", "properties": {"barrier for electrons": {"bar": "unchecked", "least_change_taken_as_resolved": "0.6 eV"}}, "failed": {"barrier for holes": "an error in a change of 1.12 eV, against a bar of 0.35 and 1.07 for predicting no change, mostly through three doubtful measurements among nine"}}, "first": {"name": "HfNBr", "formula": "HfNBr", "structure_type": "like β-ZrNCl", "edges_against_the_facing_vacuum_eV": {"r2SCAN": {"valence": -6.532, "conduction": -4.19}, "HSE06": {"valence": -6.974, "conduction": -3.95}, "HSE06_with_spin_orbit_shift": {"valence": -6.949, "conduction": -3.977}}, "edges_in_this_cell's_zone": ["0.17 Å⁻¹ from Γ", "K"], "gap_eV": 2.972, "least_direct_gap_eV": 3.448, "vacuum_rise_from_far_to_facing_side_eV": 0.0, "before_relaxing": {"symbols": ["Br", "Hf", "N", "N", "Hf", "Br"], "cell": [[3.62, 0.0, 0.0], [-1.81, 3.135012, 0.0], [0.0, 0.0, 20.620879]], "positions": [[1.81, 1.045004, 7.0], [0.0, 0.0, 9.010439], [-0.0, 2.090008, 9.460439], [0.0, 0.0, 11.160439], [-0.0, 2.090008, 11.610439], [1.81, 1.045004, 13.620879]]}, "relaxed": {"symbols": ["Br", "Hf", "N", "N", "Hf", "Br"], "cell": [[3.603052, 0.0, 0.0], [-1.801526, 3.120334, 0.0], [0.0, 0.0, 20.526347]], "positions": [[1.801526, 1.040111, 7.0], [0.0, -0.0, 8.972012], [0.0, 2.080223, 9.402258], [0.0, -0.0, 11.124088], [0.0, 2.080223, 11.554334], [1.801526, 1.040111, 13.526347]]}}, "second": {"name": "SiH", "formula": "SiH", "structure_type": "a honeycomb capped on both sides", "edges_against_the_facing_vacuum_eV": {"r2SCAN": {"valence": -5.288, "conduction": -2.831}, "HSE06": {"valence": -5.566, "conduction": -2.642}, "HSE06_with_spin_orbit_shift": {"valence": -5.55, "conduction": -2.643}}, "edges_in_this_cell's_zone": ["Γ", "M"], "gap_eV": 2.907, "least_direct_gap_eV": 3.195, "vacuum_rise_from_far_to_facing_side_eV": -0.0, "before_relaxing": {"symbols": ["H", "Si", "Si", "H"], "cell": [[3.7074, 0.0, 0.0], [-1.8537, 3.210703, 0.0], [0.0, 0.0, 17.428893]], "positions": [[0.0, 0.0, 7.0], [0.0, 0.0, 8.42], [-0.0, 2.140468, 9.008893], [-0.0, 2.140468, 10.428893]]}, "relaxed": {"symbols": ["H", "Si", "Si", "H"], "cell": [[3.856507, 0.0, 0.0], [-1.928253, 3.339833, 0.0], [0.0, 0.0, 17.708693]], "positions": [[0.0, 0.0, 7.0], [0.0, 0.0, 8.491607], [0.0, 2.226555, 9.217086], [0.0, 2.226555, 10.708693]]}}, "alignment": "type II, with electrons in HfNBr and holes in SiH, 1.53 eV apart", "barriers_from_first_into_second_eV": {"electron": 1.375, "hole": -1.44}, "stack": {"principal_strains": [[-0.0276, -0.0276], [0.0301, 0.0301]], "spacing_A": 2.688, "rigid_binding_meV_per_A2": 8.83, "rise_of_second_sheet_by_the_dipole_eV": 0.041, "before_relaxing": {"symbols": ["Br", "Hf", "N", "N", "Hf", "Br", "Br", "Hf", "N", "N", "Hf", "Br", "Br", "Hf", "N", "N", "Hf", "Br", "Br", "Hf", "N", "N", "Hf", "Br", "Br", "Hf", "N", "N", "Hf", "Br", "Br", "Hf", "N", "N", "Hf", "Br", "Br", "Hf", "N", "N", "Hf", "Br", "Br", "Hf", "N", "N", "Hf", "Br", "Br", "Hf", "N", "N", "Hf", "Br", "H", "Si", "Si", "H", "H", "Si", "Si", "H", "H", "Si", "Si", "H", "H", "Si", "Si", "H", "H", "Si", "Si", "H", "H", "Si", "Si", "H", "H", "Si", "Si", "H"], "cell": [[10.510623, 0.0, 0.0], [-5.255312, 9.102465, 0.0], [0.0, 0.0, 26.98904]], "positions": [[1.75177, 1.011385, 7.0], [0.0, 0.0, 8.972012], [-0.0, 2.02277, 9.402258], [0.0, 0.0, 11.124088], [-0.0, 2.02277, 11.554334], [1.75177, 1.011385, 13.526347], [-0.0, 4.04554, 7.0], [-1.751771, 3.034155, 8.972012], [-1.751771, 5.056925, 9.402258], [-1.751771, 3.034155, 11.124088], [-1.751771, 5.056925, 11.554334], [-0.0, 4.04554, 13.526347], [-1.751771, 7.079695, 7.0], [-3.503541, 6.06831, 8.972012], [-3.503541, 8.091081, 9.402258], [-3.503541, 6.06831, 11.124088], [-3.503541, 8.091081, 11.554334], [-1.751771, 7.079695, 13.526347], [5.255311, 1.011385, 7.0], [3.503541, 0.0, 8.972012], [3.503541, 2.02277, 9.402258], [3.503541, 0.0, 11.124088], [3.503541, 2.02277, 11.554334], [5.255311, 1.011385, 13.526347], [3.503541, 4.04554, 7.0], [1.75177, 3.034155, 8.972012], [1.75177, 5.056925, 9.402258], [1.75177, 3.034155, 11.124088], [1.75177, 5.056925, 11.554334], [3.503541, 4.04554, 13.526347], [1.75177, 7.079695, 7.0], [-0.0, 6.06831, 8.972012], [-1e-06, 8.091081, 9.402258], [-0.0, 6.06831, 11.124088], [-1e-06, 8.091081, 11.554334], [1.75177, 7.079695, 13.526347], [8.758852, 1.011385, 7.0], [7.007082, 0.0, 8.972012], [7.007082, 2.02277, 9.402258], [7.007082, 0.0, 11.124088], [7.007082, 2.02277, 11.554334], [8.758852, 1.011385, 13.526347], [7.007082, 4.04554, 7.0], [5.255311, 3.034155, 8.972012], [5.255311, 5.056925, 9.402258], [5.255311, 3.034155, 11.124088], [5.255311, 5.056925, 11.554334], [7.007082, 4.04554, 13.526347], [5.255311, 7.079695, 7.0], [3.503541, 6.06831, 8.972012], [3.50354, 8.091081, 9.402258], [3.503541, 6.06831, 11.124088], [3.50354, 8.091081, 11.554334], [5.255311, 7.079695, 13.526347], [7.066829, 1.470352, 19.98904], [7.066829, 1.470352, 18.497433], [4.814553, 1.036901, 17.771954], [4.814553, 1.036901, 16.280347], [6.31607, 5.371409, 19.98904], [6.31607, 5.371409, 18.497433], [4.063794, 4.937958, 17.771954], [4.063794, 4.937958, 16.280347], [3.313035, 2.770704, 19.98904], [3.313035, 2.770704, 18.497433], [1.060759, 2.337253, 17.771954], [1.060759, 2.337253, 16.280347], [0.31, 0.17, 19.98904], [0.31, 0.17, 18.497433], [3.313035, 8.839014, 17.771954], [3.313035, 8.839014, 16.280347], [2.562276, 6.671761, 19.98904], [2.562276, 6.671761, 18.497433], [0.31, 6.23831, 17.771954], [0.31, 6.23831, 16.280347], [-0.440759, 4.071057, 19.98904], [-0.440759, 4.071057, 18.497433], [7.817588, 3.637606, 17.771954], [7.817588, 3.637606, 16.280347], [-1.191518, 7.972113, 19.98904], [-1.191518, 7.972113, 18.497433], [-3.443794, 7.538662, 17.771954], [-3.443794, 7.538662, 16.280347]]}, "relaxed": {"symbols": ["Br", "Hf", "N", "N", "Hf", "Br", "Br", "Hf", "N", "N", "Hf", "Br", "Br", "Hf", "N", "N", "Hf", "Br", "Br", "Hf", "N", "N", "Hf", "Br", "Br", "Hf", "N", "N", "Hf", "Br", "Br", "Hf", "N", "N", "Hf", "Br", "Br", "Hf", "N", "N", "Hf", "Br", "Br", "Hf", "N", "N", "Hf", "Br", "Br", "Hf", "N", "N", "Hf", "Br", "H", "Si", "Si", "H", "H", "Si", "Si", "H", "H", "Si", "Si", "H", "H", "Si", "Si", "H", "H", "Si", "Si", "H", "H", "Si", "Si", "H", "H", "Si", "Si", "H"], "cell": [[10.510623, 0.0, 0.0], [-5.255312, 9.102465, 0.0], [0.0, 0.0, 27.023056]], "positions": [[1.752015, 1.011642, 7.00004], [2.2e-05, -0.000145, 9.002224], [-0.00043, 2.022265, 9.470622], [0.000124, -8.8e-05, 11.206356], [-0.000447, 2.022636, 11.673171], [1.755179, 1.005932, 13.676631], [-1.8e-05, 4.04568, 7.000266], [8.759411, 3.034504, 9.002146], [-1.751583, 5.057572, 9.471078], [8.759789, 3.03554, 11.203608], [-1.75187, 5.057462, 11.672704], [-0.002025, 4.046007, 13.681947], [-1.751718, 7.079679, 7.00028], [-3.503413, 6.069177, 9.002586], [-3.504117, 8.091463, 9.470715], [-3.50336, 6.06958, 11.204727], [-3.503654, 8.091368, 11.674091], [-1.748789, 7.079716, 13.679486], [5.255245, 1.011388, 7.000827], [3.503033, -0.000619, 9.002254], [3.50263, 2.022494, 9.46944], [3.503112, -0.00138, 11.203316], [3.503183, 2.022441, 11.66865], [5.261846, 1.010586, 13.654442], [3.503507, 4.045644, 7.000779], [1.75088, 3.034098, 9.002209], [1.751575, 5.056903, 9.471127], [1.750053, 3.034026, 11.203949], [1.751677, 5.056482, 11.672946], [3.49818, 4.037765, 13.667619], [1.751655, 7.079636, 7.000296], [0.000112, 6.068183, 9.002783], [0.000132, 8.090629, 9.470698], [0.000436, 6.067784, 11.204967], [0.000678, 8.091018, 11.670773], [1.756279, 7.081722, 13.67895], [8.758529, 1.011561, 7.000067], [7.007796, -0.00072, 9.00213], [7.00762, 2.022591, 9.469226], [7.008826, -0.001092, 11.202472], [7.007167, 2.023064, 11.667567], [8.759822, 1.019476, 13.672963], [7.007164, 4.045588, 7.000781], [5.255086, 3.034524, 9.001772], [5.255502, 5.057944, 9.46973], [5.25461, 3.035019, 11.200415], [5.255054, 5.057136, 11.670632], [6.998995, 4.049954, 13.664334], [5.255325, 7.079379, 7.0], [3.503424, 6.068672, 9.002494], [3.504371, 8.090784, 9.470577], [3.50285, 6.068392, 11.204784], [3.504017, 8.090989, 11.673531], [5.2522, 7.078997, 13.681356], [7.067748, 1.469546, 20.022901], [7.067456, 1.469499, 18.530107], [4.812659, 1.03663, 17.861556], [4.807806, 1.03753, 16.372622], [6.317309, 5.371929, 20.022121], [6.317284, 5.371524, 18.529142], [4.065103, 4.939288, 17.853963], [4.068055, 4.9449, 16.3631], [3.311695, 2.772396, 20.022979], [3.312681, 2.771701, 18.530143], [1.060248, 2.338083, 17.849721], [1.05903, 2.341023, 16.358002], [0.310181, 0.170227, 20.021051], [0.310311, 0.170064, 18.527637], [3.312354, 8.836764, 17.851188], [3.311898, 8.832499, 16.35959], [2.561008, 6.671514, 20.022418], [2.562122, 6.67135, 18.529446], [0.309129, 6.237579, 17.848459], [0.307341, 6.236847, 16.355934], [-0.439569, 4.07163, 20.023056], [-0.439762, 4.071178, 18.530331], [7.819548, 3.636227, 17.855721], [7.82543, 3.634001, 16.365512], [-1.192191, 7.970155, 20.022542], [-1.191749, 7.971081, 18.529669], [-3.443929, 7.538913, 17.848449], [-3.444439, 7.540239, 16.356151]]}}, "run_times": ["r²SCAN+rVV10 relaxation of a free sheet in VASP, on 9×9 k-points (6 atoms): 407 s on 16 vCPUs (AMD EPYC).", "r²SCAN and HSE06 bands of a free sheet in VASP, on 18×18 k-points (6 atoms): 1,938 s on 16 vCPUs (AMD EPYC).", "r²SCAN bands of a free sheet with spin–orbit coupling in VASP, on 36×36 k-points (6 atoms): 774 s on 16 vCPUs (AMD EPYC).", "r²SCAN+rVV10 relaxation of a free sheet in VASP, on 8×8 k-points (4 atoms): 206 s on 16 vCPUs (AMD EPYC).", "r²SCAN and HSE06 bands of a free sheet in VASP, on 12×12 k-points (4 atoms): 108 s on 16 vCPUs (Intel Xeon).", "r²SCAN bands of a free sheet with spin–orbit coupling in VASP, on 24×24 k-points (4 atoms): 93 s on 16 vCPUs (AMD EPYC).", "r²SCAN+rVV10 search for the stack's spacing in VASP, on 2×2 k-points (82 atoms): 731 s on 16 vCPUs (AMD EPYC).", "r²SCAN+rVV10 relaxation of the stack in VASP, on 2×2 k-points (82 atoms): 2,434 s on 16 vCPUs (Intel Xeon).", "r²SCAN+rVV10 energy and dipole of the stack in VASP, on 2×2 k-points (82 atoms): 982 s on 16 vCPUs (Intel Xeon).", "r²SCAN+rVV10 energy and dipole of the stack's lower sheet in VASP, on 2×2 k-points (54 atoms): 855 s on 16 vCPUs (Intel Xeon).", "r²SCAN+rVV10 energy and dipole of the stack's upper sheet in VASP, on 2×2 k-points (28 atoms): 214 s on 16 vCPUs (Intel Xeon)."]}